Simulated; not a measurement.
{"formula": "Ti2ZnSn", "space_group": "I4/mmm", "property": "Mössbauer parameters", "of": {"nucleus": "119Sn"}, "method": {"name": "r²SCAN", "program": "dft", "known_error": "In our tests its isomer shifts missed 27 measured ones by 0.12 mm/s on average, and its splittings were typically a quarter off, and too large for tin(II)."}, "notes": ["The parameters are for atoms at rest. Velocities are for the γ ray of 23.87 keV. The splitting has the sign of eQVzz, for the excited level's tabulated quadrupole moment Q of −132 mb (Stone, IAEA, INDC(NDS)-0833, 2021).", "The isomer shift is against CaSnO₃ or SnO₂, from the density at the nucleus by a straight line that is fitted to the measured shifts of 27 sites. How well it ranks similar crystals hasn't been tested.", "Spin–orbit coupling is left out, which can move the gradients at and beside Sn. In our tests it moved some heavy elements' by next to nothing, and Bi's in Bi₂Se₃ by over half."], "structure": {"cell": {"a": 4.054, "c": 8.283}, "sites": [["Ti", "4d", 0, 0.5, 0.25], ["Zn", "2a", 0, 0, 0], ["Sn", "2b", 0, 0, 0.5]], "relaxed_in": "r²SCAN", "starting_structure": "a calculated one from the Alexandria database"}, "values": {"sites": {"Sn": {"isomer_shift_mm_per_s": 1.57, "quadrupole_splitting_mm_per_s": 1.05, "Vzz_1e21_V_per_m2": -12.7, "asymmetry": 0, "Vzz_axis": "along c"}}}, "ground_state": {"method": "r²SCAN", "program": "dft", "energy_above_hull_meV_per_atom": 66, "magnetic_order": "none"}, "notes_on_the_results": {"notes": ["By Löwdin's projections, Sn's valence shell holds 1.44 s and 3.56 p electrons, of which the p orbital along the axis of Vzz holds 1.22 electrons, and the two across it 1.17 each on average. These counts move charge from anions to cations, so they compare only between sites with like neighbours, and to about 0.03 electron. In our tests an imbalance of under 0.2 electron followed the gradient poorly. In a few test crystals an s electron was worth about +3.6 mm/s of shift, and a p electron −0.4."]}, "run_times": {"this_property": ["r²SCAN single point with electric field gradients (4 atoms, 16,000 k-points): 15 s on 16 vCPUs (AMD EPYC).", "r²SCAN single point with electric field gradients (4 atoms, 5,488 k-points): 22 s on 4 vCPUs (AMD EPYC).", "r²SCAN single point (4 atoms, 3,200 k-points): 23 s on 4 vCPUs (AMD EPYC).", "Together these used 7.0 vCPU-minutes."]}}